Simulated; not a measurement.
{"formula": "Ca6PtAu5", "space_group": "Cmmm", "property": "orbital make-up of the electronic states", "method": {"name": "r²SCAN, with Löwdin's projections of the states", "program": "our DFT code", "known_error": "In our tests on 61 crystals, our DFT code and VASP agreed within 0.05 eV on a centre and 1 point on a share nine times in ten, but another choice of orbitals often changes a share by 10 to 60% of itself, and typically moves a centre by 0.1 eV, or by 0.3 for an early metal's d and 0.7 for a metal's p."}, "notes": ["Our DFT code projects the states on free atoms' orbitals, made orthogonal by Löwdin's method, and our own script averages over energy, so counts and shares are approximate.", "A shell's centre is the mean energy of the middle 80% of its filled states, over all its element's atoms, and its marks are the means around their 10% and 90% points. Its count includes its share of the bonds, so a formally empty shell has one too.", "Energies are from the Fermi level, and states are counted down to −12 eV. A shell may have gaps between its marks, so its centre is a mean and needn't be a level. Weight in a distant band can pull a mark far out, and the centre too.", "Densities of states are of both spins, and are converged to about 5%, except beside narrow peaks and in dips. Those at the Fermi level are averaged over about 0.1 eV, so beside a steep edge they take in its tail.", "The empty d shell of Ca is projected on for the shares, and not for the counts.", "The d shell of Ca is wide enough to take in part of the neighbours' states, so its weight at the Fermi level can be too high.", "These states are calculated without spin–orbit coupling, which would split Au 5d and Pt 5d."], "caution": "Some of these results are doubtful; see the notes after them.", "values": {"filled_shells": {"Pt 5d": {"electrons_per_atom": 9.5, "centre_eV": -2.79, "lower_mark_eV": -3.5, "upper_mark_eV": -2.2}, "Au 5d": {"electrons_per_atom": 9.9, "centre_eV": -4.8, "lower_mark_eV": -5.3, "upper_mark_eV": -4.1}}, "states_at_the_fermi_level_per_eV_per_atom": 0.63, "mean_states_per_eV_per_atom_in_ranges_from_the_fermi_level": {"−1.5 to 0 eV": 0.27, "−0.3 to 0 eV": 0.55, "0 to 0.3 eV": 0.65, "0 to 1.5 eV": 0.53}, "shares_at_the_fermi_level_percent": {"Ca 3d": 52, "Au 5d": 3, "Pt 5d": 2, "the rest": 43}, "states_at_the_fermi_level_per_eV_per_atom_of_its_element": {"Ca 3d": 0.66, "Pt 5d": 0.12, "Au 5d": 0.043}}, "structure": {"cell": {"a": 5.056, "b": 15.163, "c": 7.182}, "sites": [["Ca", "4k", 0, 0, 0.243], ["Ca", "8n", 0, 0.3366, 0.2467], ["Pt", "2b", 0.5, 0, 0], ["Au", "2c", 0.5, 0, 0.5], ["Au", "4i", 0, 0.1688, 0], ["Au", "4j", 0, 0.1678, 0.5]], "relaxed_in": "r²SCAN", "starting_structure": "a calculated one from the Alexandria database"}, "ground_state": {"method": "r²SCAN", "program": "our DFT code", "energy_above_hull_meV_per_atom": 40, "magnetic_order": "none"}, "notes_on_the_results": {"notes": ["Within 1.5 eV of the Fermi level the density of states, per eV and atom and averaged over about 0.1 eV, is highest (0.66) at +0.10 eV. Within 1.5 eV of the Fermi level it is lowest (0.13) at −1.45 eV.", "The rest of the states lies in shells that aren't named, such as most elements' outer s, or in no orbital, as between the atoms. At the Fermi level it is so large that the named shells are a poor description. Most metals' empty p shells aren't projected on, so their neighbours' counts and shares take in part of that weight."]}, "run_times": {"this_property": ["Our DFT code, r²SCAN single point with density of states, 2 runs (12 atoms, 320 k-points, 1,764-point k-mesh for the density of states): 50 to 54 s each on 16 vCPUs (AMD EPYC).", "Of these, the runs added for the analysis of the shells (methods run: r²SCAN) used 13 vCPU-minutes.", "Of these, the runs added for the analysis of the Fermi level (methods run: r²SCAN) used 14 vCPU-minutes.", "A calculation may also rest on runs that weren't added for it."]}}